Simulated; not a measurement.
{"step": "Si–F + H₂O → Si–OH + HF", "site": "a dangling bond on Si, backed by two Si and one Ge (a model of the Pb1 centre)", "place": "1.0 Å into the Si₀.₇₅Ge₀.₂₅ from interface 1, strained Si₀.₇₅Ge₀.₂₅(001) under SiO₂", "stack": "SiO₂ on strained Si₀.₇₅Ge₀.₂₅(001)", "series": ["water at one passivated site (at H109, a dangling bond on Si, backed by two Si and one Ge (a model of the Pb1 centre)) in a stack of SiO₂ on strained Si₀.₇₅Ge₀.₂₅(001), by the passivant", "the step X–F + H₂O → X–OH + HF (X is the site's own atom), at the dangling bonds in a stack of SiO₂ on strained Si₀.₇₅Ge₀.₂₅(001)"], "model": "The clean cell has 208 atoms and is 10.9 × 10.9 Å in the plane. It repeats 18 Å of Si₀.₇₅Ge₀.₂₅ and 12 Å of amorphous SiO₂, with no vacuum. In the plane the Si₀.₇₅Ge₀.₂₅ has r²SCAN's lattice constant of Si (a = 5.444 Å). The alloy is ordered, but its atoms that bond to the film's anions are all Si, and so are those that bear H. Its band edges are those of a 16-atom cell of another order, which in r²SCAN lay within 0.06 eV (about 10% of the gap) of the mean of six random 64-atom ones. The film is one small, fully bonded network of about 2.2 g/cm³, which stands in for the glass. The channel's atoms with one, two and three bonds to O number 2, 5 and 2 at interface 1, and 2, 5 and 0 at interface 2. The cell has the bonds of a model of SiO₂ on Si(001). That is one of 48 networks that were annealed by switching bonds under a model of springs, with six H atoms on chosen sorts of site. The learned potential PET-MAD relaxed the lowest, and r²SCAN chose among eight for a low energy, a clean gap, a small field in the channel and a usual density. The cell was aged until 47 anneals and pushes with PET-MAD proposed nothing that r²SCAN put 0.01 eV lower. r²SCAN then relaxed its atoms and its period. A real interface has many local structures, and this is only one. The disorder of so small a cell leaves a built-in field of about 0.5 V/nm in the film, in HSE06, which shifts its levels with depth. The alloy's order has two planes of pure Si and two of half Ge in turn, which a trend with depth will follow. The three planes beside interface 2 have no Ge.", "method": "Plane-wave PAW DFT in our DFT code, with waves that fade out about a cutoff of 510 eV and end at 561, the one k-point (¼, ¼, ¼) and 0.01 eV of Gaussian smearing. A model of springs sketched routes for this step, with its possible partners and the sides from which they meet. A learned potential followed those, and proposed 3 routes. The meta-GGA r²SCAN took a single point at each one's top, and relaxed the ends of each, with all atoms free in a fixed lattice. It ran a climbing-image nudged elastic band of five inner images on 2 of them, and the one with about the lowest top is given, with a preference for the named bonds and for low ends. The screened hybrid HSE06 then relaxed that route's ends and band again. The values in the double range-separated hybrid HISS are single points on HSE06's structures. The values in r²SCAN+rVV10 and the GGA RPBE are single points on r²SCAN's structures. The periodic images of each stage's fitted dipole are removed by this study's own model of layered dielectrics. Every functional's start, top and end were solved with a search for lower electronic states. This is one step at one site of one model, and another mechanism can be lower. The energies have no vibrations, tunnelling or temperature.", "known_errors": "Against 10 measured activation energies of H₂'s reaction with dangling bonds and of the H's loss, with zero-point terms, HSE06 was 0.35 eV off on average (16% of their size). That missed our marks, but beat predicting no change between like cases. The others' mean misses were: HISS 0.36 eV (17%), r²SCAN 0.39 eV (18%). At the Si and Ge of a channel, its barriers counted from H₂ in the gas were on average 0.33 eV too low (21%), and its energies to free an H atom 0.48 eV too high (18%). Some of the measured barriers count from H₂ dissolved in the oxide, which could move that first error by 0.1 eV (6%) either way. Those are all in Si, SiGe, SiC or SiO₂, and no other material's, passivant's or step's energy was checked. In 162 cases drawn at random, a wider search from another seed found a top over 0.1 eV lower in r²SCAN for 11, by up to 1.05 eV (65% of its barrier). In 124 cases, VASP's r²SCAN barrier on the same structures differed by 0.01 eV on average (0.9%). A site alone was relaxed once from the clean stack's structure, with no search for lower forms. ", "notes": ["In HSE06 and r²SCAN the top still has the start's bonds unstretched. They change between other images, where a top of their own wasn't climbed, and could be higher."], "conventions": "The reaction energy is the end's less the start's. Each is this route's own local minimum, with the reactants or the products side by side, and their lowest form can lie well under it. Atoms keep their numbers in the clean stack, but for added ones and the site's own H, which follow those, and z runs across the layers. Each near atom is given in one periodic image, so a bond may cross the cell's edge. An IAO charge is an atom's charge in our DFT code's intrinsic atomic orbitals.", "bonds_in_HSE06": {"broken": ["Si102–F209", "O210–H212"], "formed": ["Si102–O210", "F209–H212"]}, "barrier_eV": {"HSE06": 1.37, "HISS": 1.43, "r²SCAN": 1.39, "r²SCAN+rVV10": 1.38, "RPBE": 1.43}, "reverse_barrier_eV": {"HSE06": 1.02, "HISS": 1.02, "r²SCAN": 1.0, "r²SCAN+rVV10": 1.0, "RPBE": 1.11}, "reaction_energy_eV": {"HSE06": 0.35, "HISS": 0.41, "r²SCAN": 0.39, "r²SCAN+rVV10": 0.39, "RPBE": 0.33}, "eV over the neutral passivated site alone and H₂O in the gas": {"start": {"HSE06": 0.05, "HISS": -0.04, "r²SCAN": -0.2, "r²SCAN+rVV10": -0.41, "RPBE": 0.53}, "top": {"HSE06": 1.42, "HISS": 1.39, "r²SCAN": 1.19, "r²SCAN+rVV10": 0.97, "RPBE": 1.96}, "end": {"HSE06": 0.4, "HISS": 0.37, "r²SCAN": 0.19, "r²SCAN+rVV10": -0.02, "RPBE": 0.86}}, "agreement_of_the_functionals": {"spread_of_the_barrier": "0.06 eV, or 4% of HSE06's barrier", "all_give_the_reaction_energy_one_sign": true}, "paths": {"HSE06": {"distance_along_it_angstrom": [0.0, 2.93, 5.19, 7.92, 11.12, 13.38, 15.68], "uncorrected_energy_eV": [0.0, 0.59, 0.83, 1.37, 0.35, 0.39, 0.35], "lengths_angstrom": {"Si102–F209": [1.61, 1.61, 1.68, 1.63, 3.11, 3.22, 3.08], "Si102–O210": [2.86, 2.87, 2.09, 2.18, 1.66, 1.64, 1.66], "F209–H212": [3.52, 3.4, 2.84, 2.18, 0.95, 0.95, 0.95], "O210–H212": [0.96, 0.96, 0.96, 0.97, 1.59, 3.26, 1.58]}}, "r²SCAN": {"distance_along_it_angstrom": [0.0, 2.83, 5.28, 7.97, 11.16, 13.67, 16.21], "uncorrected_energy_eV": [0.0, 0.57, 0.85, 1.39, 0.39, 0.58, 0.39], "lengths_angstrom": {"Si102–F209": [1.61, 1.62, 1.69, 1.64, 3.07, 3.15, 3.05], "Si102–O210": [2.85, 2.87, 2.08, 2.21, 1.67, 1.65, 1.67], "F209–H212": [3.51, 3.39, 2.87, 2.19, 0.96, 0.93, 0.96], "O210–H212": [0.96, 0.97, 0.97, 0.97, 1.59, 3.5, 1.59]}}}, "hydrogen's_vibrations_in_r²SCAN": {"moving_atoms_with_all_others_held": ["H212"], "harmonic_modes_per_cm": {"start": [404, 1119, 3696], "top": [752, 1214, 3539], "end": [772, 866, 3232]}, "note": "The top's unstable mode needs atoms that are held here, so it isn't among these, and the top's zero-point term keeps a mode too many.", "zero_point_energy_to_add_eV": {"barrier": {"H": 0.018, "D": 0.013}, "reverse_barrier": {"H": 0.039, "D": 0.028}, "reaction_energy": {"H": -0.022, "D": -0.015}}}, "rates": {"about": "Estimates as (kT/h) exp(−barrier/kT), with any zero-point term above, and with no entropy or tunnelling. They are for atoms that already lie as at that end, so the supply of a reactant isn't in them. A barrier under 0.15 eV has none, nor has a path with no top between its ends, or an end that is held or that lies over a dip. The isotope ratio is from the harmonic partition functions of the modes above. An error of 0.1 eV is a factor of 18 at 125 °C, and of 6 at 400 °C.", "forward at 125 °C": {"log10_per_second": {"HSE06": -4.7, "HISS": -5.4, "r²SCAN": -4.9, "r²SCAN+rVV10": -4.8, "RPBE": -5.4}, "spread_in_decades": 0.7, "rate_over_that_with_D_for_every_moving_H": 0.9}, "forward at 400 °C": {"log10_per_second": {"HSE06": 2.8, "HISS": 2.3, "r²SCAN": 2.6, "r²SCAN+rVV10": 2.7, "RPBE": 2.3}, "spread_in_decades": 0.5, "rate_over_that_with_D_for_every_moving_H": 1.0}, "reverse at 125 °C": {"log10_per_second": {"HSE06": -0.5, "HISS": -0.5, "r²SCAN": -0.2, "r²SCAN+rVV10": -0.2, "RPBE": -1.6}, "spread_in_decades": 1.4, "rate_over_that_with_D_for_every_moving_H": 0.7}, "reverse at 400 °C": {"log10_per_second": {"HSE06": 5.2, "HISS": 5.2, "r²SCAN": 5.4, "r²SCAN+rVV10": 5.4, "RPBE": 4.5}, "spread_in_decades": 0.9, "rate_over_that_with_D_for_every_moving_H": 0.9}}, "electrons_in_HSE06": {"gap of Si₀.₇₅Ge₀.₂₅, eV": 0.91, "start": {"iao_charges": {"F209": -0.54, "O210": -0.76, "H211": 0.4, "H212": 0.4, "Si102": 0.57}}, "top": {"iao_charges": {"F209": -0.56, "O210": -0.69, "H211": 0.38, "H212": 0.4, "Si102": 0.6}}, "end": {"iao_charges": {"F209": -0.52, "O210": -0.8, "H211": 0.38, "H212": 0.45, "Si102": 0.47}}}, "ends_in_HSE06": {"start": [{"atom": "F209", "bonds_angstrom": {"Si102": 1.606}}, {"atom": "O210", "bonds_angstrom": {"H211": 0.959, "H212": 0.959}, "bond_angles_degrees": [106.8]}, {"atom": "H211", "bonds_angstrom": {"O210": 0.959}}, {"atom": "H212", "bonds_angstrom": {"O210": 0.959}}, {"atom": "Si102", "bonds_angstrom": {"F209": 1.606, "Si97": 2.336, "Si94": 2.338, "Ge91": 2.367}, "bond_angles_degrees": [98.4, 106.6, 109.5, 110.4, 114.1, 117.7]}], "end": [{"atom": "F209", "bonds_angstrom": {"H212": 0.95}}, {"atom": "O210", "bonds_angstrom": {"H211": 0.972, "Si102": 1.665}, "bond_angles_degrees": [119.4]}, {"atom": "H211", "bonds_angstrom": {"O210": 0.972}}, {"atom": "H212", "bonds_angstrom": {"F209": 0.95}}, {"atom": "Si102", "bonds_angstrom": {"O210": 1.665, "Si94": 2.338, "Si97": 2.345, "Ge91": 2.387}, "bond_angles_degrees": [90.5, 108.2, 110.5, 114.7, 114.9, 117.4]}]}, "near_atoms_in_HSE06_angstrom": {"start": {"H212": [2.83, 1.38, -0.47], "O210": [1.93, 1.07, -0.57], "H211": [1.44, 1.4, 0.18], "O177": [1.4, -0.7, 1.66], "F209": [-0.53, 0.6, -1.14], "Si138": [0.86, -1.99, 0.88], "Si102": [0.07, 0.35, -2.61], "O173": [-0.75, -2.11, 1.16], "O197": [1.24, -1.87, -0.67], "O152": [-2.71, 1.37, -0.34], "Si97": [1.73, -1.19, -2.05], "Si124": [2.6, 0.04, 2.43], "Si125": [-2.06, 2.85, -0.16], "O191": [-0.48, 3.22, -0.39], "O166": [2.39, 1.66, 2.24], "O171": [-3.26, -1.12, -1.15], "Si123": [-3.83, 0.22, -0.46], "O108": [3.26, -0.64, -2.17], "Si94": [-1.67, -0.55, -3.9], "O107": [1.92, -2.39, -3.13], "O157": [4.03, -0.33, 1.77], "O190": [1.92, 4.06, -1.18], "Ge91": [1.01, 2.21, -3.74], "Si131": [0.56, 4.48, -0.42], "O208": [3.87, 2.44, -1.97], "Si99": [2.63, 3.39, -2.48], "O203": [-5.14, 0.75, -1.24], "Si98": [5.04, 1.41, -2.54]}, "top, those over 0.1 Å from the start": {"H212": [0.0, 0.0, 0.0], "O210": [-0.62, -0.39, -0.64], "H211": [-1.41, 0.17, -0.49], "O177": [1.46, -0.6, 1.37], "F209": [0.1, 1.67, -1.4], "Si138": [0.99, -2.06, 0.85], "Si102": [0.16, 0.45, -2.49], "O173": [-0.59, -2.22, 1.2], "O197": [1.43, -2.07, -0.7], "O152": [-2.55, 1.33, -0.41], "Si124": [2.61, 0.1, 2.28], "O191": [-0.61, 3.56, -0.15], "O166": [2.47, 1.72, 2.1], "Si94": [-1.61, -0.45, -3.78], "O107": [1.95, -2.29, -3.24], "O190": [1.8, 4.01, -1.24], "Ge91": [1.1, 2.16, -3.91], "Si131": [0.59, 4.62, -0.38], "O203": [-5.11, 0.91, -1.19]}, "end, those over 0.1 Å from the start": {"H212": [1.05, 1.09, -0.38], "O210": [-0.25, 0.41, -0.97], "H211": [-1.15, 0.64, -0.69], "O177": [1.48, -0.67, 1.51], "F209": [1.96, 1.37, -0.41], "O197": [1.31, -1.99, -0.73], "O152": [-2.56, 1.33, -0.41], "Si97": [1.78, -1.3, -2.11], "Si124": [2.63, 0.09, 2.35], "O107": [2.0, -2.48, -3.2], "O157": [4.09, -0.23, 1.71]}}, "other_routes_in_r²SCAN": ["Its top lies 0.04 eV under the given one's."], "run_times": ["r²SCAN relaxation in our DFT code (208 atoms): 37 s on 16 vCPUs (AMD EPYC).", "r²SCAN single point with a search for lower states in our DFT code, 5 runs (208 to 211 atoms): 97 to 296 s each on 16 vCPUs (AMD EPYC, AMD EPYC 9755, Intel Xeon).", "sketches of the reaction's routes from a model of springs: 3 s on 2 vCPUs (AMD EPYC).", "searches for saddles and their ends with a learned potential, and not DFT (211 atoms): 25 s on one shared H100.", "r²SCAN single point in our DFT code, 3 runs (211 atoms): 30 to 67 s each on 16 vCPUs (AMD EPYC, Intel Xeon).", "r²SCAN relaxation of a reaction's end in our DFT code, 7 runs (208 to 211 atoms): 69 to 408 s each on 16 vCPUs (AMD EPYC, AMD EPYC 9755, Intel Xeon).", "r²SCAN elastic band in our DFT code, 2 runs (211 atoms): 833 to 3,274 s each on 16 vCPUs (Intel Xeon).", "HSE06 relaxation in our DFT code (208 atoms): 221 s on 16 vCPUs (AMD EPYC).", "HSE06 single point with a search for lower states in our DFT code (208 atoms): 34 s on one H100.", "HSE06 relaxation of a reaction's end in our DFT code, 3 runs (208 to 211 atoms): 248 to 472 s each on 16 vCPUs (AMD EPYC, AMD EPYC 9755, Intel Xeon).", "HSE06 elastic band in our DFT code (211 atoms): 2,544 s on 32 vCPUs (Intel Xeon).", "HSE06 single point with a search for lower states in our DFT code, 4 runs (208 to 211 atoms): 371 to 1,232 s each on 32 vCPUs (AMD EPYC, Intel Xeon).", "HISS single point with a search for lower states in our DFT code, 4 runs (208 to 211 atoms): 397 to 627 s each on 32 vCPUs (AMD EPYC, Intel Xeon).", "HISS single point with a search for lower states in our DFT code (208 atoms): 58 s on one H200.", "RPBE single point with a search for lower states in our DFT code, 5 runs (208 to 211 atoms): 51 to 124 s each on 16 vCPUs (AMD EPYC, AMD EPYC 9755, Intel Xeon 6975P-C).", "r²SCAN+rVV10 single point with a search for lower states in our DFT code, 5 runs (208 to 211 atoms): 75 to 240 s each on 16 vCPUs (AMD EPYC, Intel Xeon, Intel Xeon 6975P-C).", "r²SCAN displacements of hydrogen in our DFT code, 3 runs (211 atoms): 258 to 296 s each on 16 vCPUs (Intel Xeon)."]}